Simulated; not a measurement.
{"formula": "Gd2GeO5", "space_group": "P2_1/c", "property": "band gap", "method": {"name": "HSE06, without phonons or spin–orbit coupling", "program": "dft"}, "notes": ["HSE06 with spin–orbit coupling isn't set up here for magnets.", "The remaining notes are on the crystal's structure and ground state.", "r²SCAN can choose the wrong magnetic order, or give one to a crystal that really has none."], "caution": "The crystal's structure or ground state is in some doubt; see the notes after the results.", "structure": {"cell": {"a": 9.333, "b": 7.087, "c": 6.841, "beta": 104.98}, "sites": [["Gd", "4e", 0.0256, 0.127, 0.2313], ["Gd", "4e", 0.3671, 0.1356, 0.0446], ["Ge", "4e", 0.3018, 0.5911, 0.0232], ["O", "4e", 0.1099, 0.635, 0.9928], ["O", "4e", 0.1105, 0.1171, 0.9332], ["O", "4e", 0.2848, 0.0816, 0.3275], ["O", "4e", 0.3908, 0.7034, 0.494], ["O", "4e", 0.39, 0.0599, 0.7194]], "relaxed_in": "r²SCAN", "starting_structure": "a calculated one from the Materials Project"}, "values": {"band_gap_eV": 5.63, "gap_type": "direct", "valence_top_at": "Γ", "conduction_bottom_at": "Γ", "least_direct_gap_eV": 5.63, "band_gap_with_spin_orbit_eV": null}, "ground_state": {"method": "r²SCAN", "program": "dft", "energy_above_hull_meV_per_atom": 0, "band_gap_eV": 4.52, "magnetic_order": "antiferromagnetic", "kind_of_order_is_decided_in_this_method": false}, "notes_on_the_results": {"notes": ["The remaining notes are on the crystal's structure and ground state.", "The magnetic order is undecided, since the lowest states are too close to rank with confidence."], "on_the_method": {"known_error": "In our tests on crystals other than halides to which it gave 4 to 6 eV, HSE06 missed 14 measured band gaps by 0.4 eV on average, nearly always too narrow, and 28 edges of absorption by as much, either way."}}, "run_times": {"this_property": ["HSE06 single point with band energies (32 atoms, 12 k-points, bands at 2 k-points, spin-polarised): 4.8 min on 16 vCPUs (AMD EPYC)."]}}